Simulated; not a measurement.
{"formula": "CuO", "space_group": "P4_2/mmc", "property": "Raman spectrum", "method": {"name": "harmonic modes at Γ, from force constants by displacements in r²SCAN", "program": "The DFT code, with our own scripts for the modes and their symmetries", "known_error": "In our tests on 11 magnets with a gap, ten of them with a U, half of 62 measured Raman lines were met within 1.2%, and nine in ten within 3.8%."}, "notes": ["The magnetic order has less symmetry than the atoms, and the modes are averaged over its domains, so any splitting that it causes is left out.", "Scattering by magnons is left out.", "The remaining notes are on the crystal's structure and ground state.", "A real form can lie above another if it is made at high pressure or temperature. DFT can also misrank two forms, as r²SCAN puts rutile above anatase, and hcp Co above bcc.", "r²SCAN binds monovalent Cu in oxides too weakly against divalent Cu and the metal, by about 0.1 eV for each Cu atom in our test against measurement. So it makes Cu₂O unstable against CuO and Cu, though the real one is stable.", "r²SCAN can choose the wrong magnetic order, or give one to a crystal that really has none."], "caution": "The crystal's structure or ground state is in some doubt; see the notes after the results.", "values": {"lines_allowed_by_symmetry": 2, "strongest_line_cm-1": null, "strongest_line_percent_of_area": null, "strongest_line_efficiency_1e-9_per_cm_per_sr": null, "total_efficiency_1e-9_per_cm_per_sr": null, "lines": [{"frequency_cm-1": 317, "symmetry": "Eg", "kinetic_energy_and_motion": "O 100%"}, {"frequency_cm-1": 616, "symmetry": "B1g", "kinetic_energy_and_motion": "O 100%; stretches Cu–O"}], "optical_modes_by_where_symmetry_allows_them": {"Raman": "B1g + Eg", "infrared": "A2u + 2Eu", "neither Raman nor infrared": "B2u"}}, "structure": {"cell": {"a": 2.894, "c": 5.141}, "sites": [["Cu", "2c", 0, 0.5, 0], ["O", "2e", 0, 0, 0.25]], "relaxed_in": "r²SCAN", "starting_structure": "a measured one from the Crystallography Open Database"}, "ground_state": {"method": "r²SCAN", "program": "dft", "energy_above_hull_meV_per_atom": 9, "magnetic_order": "antiferromagnetic"}, "notes_on_the_results": {"notes": ["The lines' areas aren't calculated. The DFT code gives a magnet's only in a GGA, and in PBEsol without a U this one has no gap, or almost none.", "A separate calculation of its harmonic spectrum, by frozen waves, found no imaginary mode at its own wavevectors.", "The remaining notes are on the crystal's structure and ground state.", "Its volume ends 6% larger than in the measured structure from which it began, which is beyond the usual error.", "The crystal's relaxation began in space group C2/c with 4 atoms in the primitive cell, and ended within 0.03 Å of the higher symmetry of space group P4_2/mmc.", "The crystal lies 9 meV per atom above another structure of this formula, one from the Materials Project in space group C2/c. That structure was calculated in its measured magnetic order, which our search of orders doesn't reach.", "Without a U, the gap in r²SCAN of a compound with moments on an open d shell can be several times too narrow."]}, "run_times": {"this_property": ["r²SCAN finite-difference Γ-point phonons with their ground state (8 atoms, 243 k-points, spin-polarised): 5.0 min on 16 vCPUs (AMD EPYC).", "PBEsol single point (8 atoms, 120 k-points, spin-polarised): 4 s on 4 vCPUs (AMD EPYC).", "Together these used 80 vCPU-minutes."]}}